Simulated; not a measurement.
{"formula": "CaRh2Sn2", "space_group": "P4/nmm", "property": "Bader charges", "method": {"name": "r²SCAN, with Bader's analysis of the density", "program": "our DFT code", "known_error": "In our tests on over 100 crystals, our DFT code's and VASP's mean charges of an element differed by 0.01 e in the median, and by about 0.3 e at most, in perchlorates, where our DFT code's match a calculation with all the electrons."}, "notes": ["Sites are numbered by element in the order of the structure's list, and are given only where an element's atoms differ by 0.05 e or more.", "A Bader charge is not an oxidation state: in a salt it's usually smaller, and in an alloy it also counts how the atoms share the space.", "Our own script averages the atoms' charges, and gives any maximum of the density on a bond between two like atoms of a non-metal or metalloid to those atoms.", "Electrons between the atoms, as in an electride, count as an atom's unless the density has a maximum there.", "The values leave out spin–orbit coupling."], "values": {"mean_charges_e": {"Ca": 1.46, "Rh": -1.0, "Sn": 0.27}, "charges_of_unlike_sites_e": {"Rh1": -0.81, "Rh2": -1.19, "Sn1": 0.32, "Sn2": 0.22}, "mean_basin_volumes_Å3": {"Ca": 14.6, "Rh": 23.8, "Sn": 22.2}}, "structure": {"origin_choice": 2, "cell": {"a": 4.451, "c": 10.752}, "sites": [["Ca", "2c", 0.25, 0.25, 0.2426], ["Rh", "2a", 0.75, 0.25, 0], ["Rh", "2c", 0.25, 0.25, 0.6324], ["Sn", "2b", 0.75, 0.25, 0.5], ["Sn", "2c", 0.25, 0.25, 0.8729]], "relaxed_in": "r²SCAN", "starting_structure": "a calculated one from the Alexandria database"}, "ground_state": {"method": "r²SCAN", "program": "our DFT code", "energy_above_hull_meV_per_atom": 0, "magnetic_order": "none"}, "run_times": {"this_property": ["Our DFT code, r²SCAN single point with Bader charges (10 atoms, 384 k-points): 22 s on 4 vCPUs (AMD EPYC)."]}}